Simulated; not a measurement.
{"formula": "FeIr4CuGa2", "space_group": "P4/mmm", "property": "Bader charges", "method": {"name": "r²SCAN, with Bader's analysis of the density", "program": "our DFT code", "known_error": "In our tests on over 100 crystals, our DFT code's and VASP's mean charges of an element differed by 0.01 e in the median, and by about 0.3 e at most, in perchlorates, where our DFT code's match a calculation with all the electrons."}, "notes": ["A Bader charge is not an oxidation state: in a salt it's usually smaller, and in an alloy it also counts how the atoms share the space.", "Our own script averages the atoms' charges, and gives any maximum of the density on a bond between two like atoms of a non-metal or metalloid to those atoms.", "Electrons between the atoms, as in an electride, count as an atom's unless the density has a maximum there.", "The values leave out spin–orbit coupling.", "The remaining notes are on the crystal's structure and ground state.", "r²SCAN puts the magnetic metals Cr, Fe and Co too low in energy beside many of their compounds, so one that has been made can seem unstable, most of all where that element is among its competing phases.", "r²SCAN can give a metal moments that are too large, or that the real one lacks, and can choose the wrong order."], "structure": {"cell": {"a": 4.24, "c": 5.994}, "sites": [["Fe", "1a", 0, 0, 0], ["Ir", "4i", 0, 0.5, 0.2495], ["Cu", "1d", 0.5, 0.5, 0.5], ["Ga", "1b", 0, 0, 0.5], ["Ga", "1c", 0.5, 0.5, 0]], "relaxed_in": "r²SCAN", "starting_structure": "a calculated one from the Open Quantum Materials Database"}, "values": {"mean_charges_e": {"Fe": 0.91, "Ir": -0.73, "Cu": 0.34, "Ga": 0.84}, "mean_basin_volumes_Å3": {"Fe": 9.0, "Ir": 17.4, "Cu": 9.6, "Ga": 9.7}}, "ground_state": {"method": "r²SCAN", "program": "our DFT code", "energy_above_hull_meV_per_atom": 13, "magnetic_order": "ferromagnetic"}, "run_times": {"this_property": ["Our DFT code, r²SCAN single point with Bader charges (8 atoms, 784 k-points, spin-polarised): 69 s on 4 vCPUs (AMD EPYC)."]}}